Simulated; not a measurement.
{"formula": "TiPtSi", "space_group": "Pnma", "property": "phonon spectrum", "method": {"name": "harmonic phonons by finite displacements in r²SCAN", "program": "The DFT code for the forces and phonopy 4.13 for the interpolation, with our own scripts for the force constants and sums", "known_error": "In our tests on crystals that r²SCAN makes metals without moments, the entropy at 298 K was typically 2% from the measured one and at worst 13% too low (13 crystals), the highest optical frequency at Γ, without any longitudinal shift, typically 4% and at worst 14% (14), and the zone's boundary wasn't tested."}, "notes": ["The force constants are from frozen waves at 10 distinct wavevectors, on a superlattice that is at least 12 Å across.", "The electrons are smeared by 0.15 eV, which weakens any anomaly that comes from the Fermi surface.", "The sums over the modes are given whether or not the crystal survives to each temperature, and leave out anharmonicity, thermal expansion and the electrons' part.", "The k-points can move a metal's low modes far: in our tests a denser mesh raised one by half in one metal, and made a large imaginary one real in another.", "An instability that the Fermi surface causes between the calculated wavevectors could be missed, as could a weak one to a uniform strain.", "The Debye temperature is that of a Debye spectrum with the same mean frequency, and can lie far from the usual one, which rests on the sound waves.", "The dispersion's lines are in the reciprocal axes of the conventional cell, and run from Γ up to the wave that doubles the primitive cell. A point with * is interpolated, which is least sure for the lowest branches, and can make a real mode imaginary.", "Wavevectors q are in the reciprocal axes of the conventional cell.", "The values leave out spin–orbit coupling."], "caution": "Some of these results are doubtful; see the notes after them.", "structure": {"cell": {"a": 6.352, "b": 3.792, "c": 7.346}, "sites": [["Ti", "4c", 0.0267, 0.25, 0.1739], ["Pt", "4c", 0.1478, 0.25, 0.5657], ["Si", "4c", 0.258, 0.25, 0.8763]], "relaxed_in": "r²SCAN", "starting_structure": "a calculated one from the Materials Project"}, "values": {"has_imaginary_modes": false, "highest_frequency_cm-1": 449, "optical_frequencies_at_gamma_cm-1": [76, 98, 104, 113, 118, 120, 122, 136, 144, 175, 179, 190, 193, 196, 197, 206, 221, 227, 239, 243, 243, 327, 343, 349, 355, 357, 366, 374, 386, 398, 404, 408, 449], "frequencies_at_zone_boundary_cm-1": {"q = (0, 0, 1/2)": [61, 61, 68, 68, 107, 107, 110, 110, 121, 121, 137, 137, 175, 175, 190, 190, 201, 201, 210, 210, 239, 239, 245, 245, 336, 336, 348, 348, 359, 359, 383, 383, 400, 400, 429, 429], "q = (1/2, 0, 0)": [72, 72, 76, 76, 99, 99, 107, 107, 117, 117, 146, 146, 185, 185, 186, 186, 197, 197, 213, 213, 232, 232, 246, 246, 328, 328, 347, 347, 367, 367, 372, 372, 401, 401, 431, 431], "q = (1/2, 0, 1/2)": [75, 75, 81, 81, 99, 99, 109, 109, 124, 124, 143, 143, 188, 188, 190, 190, 194, 194, 216, 216, 239, 239, 239, 239, 330, 330, 349, 349, 370, 370, 371, 371, 409, 409, 419, 419], "q = (0, 1/2, 1/2)": [90, 90, 106, 106, 108, 108, 116, 116, 136, 136, 150, 150, 166, 166, 194, 194, 210, 210, 215, 215, 234, 234, 235, 235, 317, 317, 350, 350, 384, 384, 398, 398, 410, 410, 410, 410], "q = (0, 1/2, 0)": [91, 91, 102, 102, 109, 109, 116, 116, 136, 136, 145, 145, 170, 170, 192, 192, 206, 206, 220, 220, 232, 232, 236, 236, 315, 315, 351, 351, 386, 386, 398, 398, 409, 409, 412, 412], "q = (1/2, 1/2, 1/2)": [97, 97, 97, 97, 107, 107, 107, 107, 142, 142, 142, 142, 183, 183, 183, 183, 216, 216, 216, 216, 226, 226, 226, 226, 334, 334, 334, 334, 388, 388, 388, 388, 415, 415, 415, 415], "q = (1/2, 1/2, 0)": [98, 98, 98, 98, 108, 108, 108, 108, 141, 141, 141, 141, 180, 180, 180, 180, 218, 218, 218, 218, 222, 222, 222, 222, 335, 335, 335, 335, 392, 392, 392, 392, 411, 411, 411, 411]}, "dispersion_cm-1": {"(ζ, 0, 0)": {"ζ = 0": [0, 0, 0, 76, 98, 104, 113, 118, 120, 122, 137, 144, 175, 179, 190, 193, 196, 197, 206, 221, 227, 239, 243, 243, 327, 343, 349, 355, 357, 366, 374, 386, 398, 404, 408, 449], "ζ = 1/4*": [42, 42, 67, 77, 97, 99, 112, 113, 116, 121, 141, 145, 178, 186, 187, 192, 193, 197, 204, 225, 227, 234, 243, 247, 327, 337, 348, 351, 362, 366, 372, 382, 399, 404, 414, 444], "ζ = 1/2": [72, 72, 76, 76, 99, 99, 107, 107, 117, 117, 146, 146, 185, 185, 186, 186, 197, 197, 213, 213, 232, 232, 246, 246, 328, 328, 347, 347, 367, 367, 372, 372, 401, 401, 431, 431]}, "(0, ζ, 0)": {"ζ = 0": [0, 0, 0, 76, 98, 104, 113, 118, 120, 122, 137, 144, 175, 179, 190, 193, 196, 197, 206, 221, 227, 239, 243, 243, 327, 343, 349, 355, 357, 366, 374, 386, 398, 404, 408, 449], "ζ = 1/4*": [60, 68, 96, 101, 102, 105, 112, 116, 126, 129, 129, 146, 179, 180, 181, 195, 207, 211, 215, 224, 225, 230, 230, 233, 332, 335, 342, 351, 378, 382, 384, 385, 400, 406, 408, 434], "ζ = 1/2": [91, 91, 102, 102, 109, 109, 116, 116, 136, 136, 145, 145, 170, 170, 192, 192, 206, 206, 220, 220, 232, 232, 236, 236, 315, 315, 351, 351, 386, 386, 398, 398, 409, 409, 412, 412]}, "(0, 0, ζ)": {"ζ = 0": [0, 0, 0, 76, 98, 104, 113, 118, 120, 122, 137, 144, 175, 179, 190, 193, 196, 197, 206, 221, 227, 239, 243, 243, 327, 343, 349, 355, 357, 366, 374, 386, 398, 404, 408, 449], "ζ = 1/4*": [34, 37, 66, 73, 90, 105, 110, 119, 122, 122, 137, 141, 174, 178, 190, 192, 197, 201, 205, 217, 232, 241, 243, 244, 330, 344, 345, 353, 357, 363, 378, 385, 399, 402, 414, 443], "ζ = 1/2": [61, 61, 68, 68, 107, 107, 110, 110, 121, 121, 137, 137, 175, 175, 190, 190, 201, 201, 210, 210, 239, 239, 245, 245, 336, 336, 348, 348, 359, 359, 383, 383, 400, 400, 429, 429]}}, "density_of_states": {"bin_width_cm-1": 25, "percent_of_modes": [0, 0, 2, 9, 13, 9, 2, 10, 10, 11, 0, 0, 1, 9, 3, 9, 9, 1]}, "mean_frequency_cm-1": 232, "mean_frequency_by_element_cm-1": {"Ti": 222, "Pt": 123, "Si": 350}, "debye_temperature_of_the_mean_frequency_K": 445, "widest_gap_cm-1": 68, "branch_groups": [{"branches": 12, "range_cm-1": [0, 150], "kinetic_energy_percent": {"Pt": 91}}, {"branches": 12, "range_cm-1": [166, 247], "kinetic_energy_percent": {"Ti": 84}}, {"branches": 12, "range_cm-1": [315, 449], "kinetic_energy_percent": {"Si": 86, "Ti": 11}}], "zero_point_energy_meV_per_atom": 43.1, "vibrational_free_energy_meV_per_atom": {"50 K": 43, "100 K": 40, "200 K": 26, "298 K": 3, "600 K": -110, "1000 K": -318}, "vibrational_entropy_J_per_K_mol_atoms": {"50 K": 2.0, "100 K": 7.7, "200 K": 18.7, "298 K": 27.1, "600 K": 43.4, "1000 K": 55.9}, "isochoric_heat_capacity_J_per_K_mol_atoms": {"50 K": 4.8, "100 K": 12.0, "200 K": 19.4, "298 K": 22.1, "600 K": 24.2, "1000 K": 24.7}, "isochoric_specific_heat_at_298_K_J_per_g_K": 0.245, "mean_on_site_force_constant_N_per_m": {"Ti": 149, "Pt": 207, "Si": 214}, "rms_displacement_along_one_axis_at_298_K_Å": {"Ti": 0.066, "Pt": 0.06, "Si": 0.064}, "rms_displacement_along_one_axis_at_0_K_Å": {"Ti": 0.041, "Pt": 0.028, "Si": 0.044}, "rms_displacement_by_axis_at_298_K_Å": {"Ti": {"a": 0.062, "b": 0.072, "c": 0.064}, "Pt": {"a": 0.06, "b": 0.06, "c": 0.061}, "Si": {"a": 0.066, "b": 0.063, "c": 0.063}}}, "ground_state": {"method": "r²SCAN", "program": "dft", "energy_above_hull_meV_per_atom": 0, "magnetic_order": "none"}, "notes_on_the_results": {"notes": ["The zone's boundary is listed only where a wave doubles the cell. The softest mode there has 84% of its kinetic energy on Pt, and moves the atoms mostly along b. Pt moves furthest.", "It's calculated as a metal, without LO–TO splitting, so if the real crystal has a gap, the top of each band of modes may be too low.", "The remaining notes are on the crystal's structure and ground state.", "The ground state's bands, in r²SCAN, touch or overlap only slightly, and that functional can close a real gap."]}, "run_times": {"this_property": ["r²SCAN single point, 69 runs: from 15 s (12 atoms, 512 k-points) to 3.2 min (48 atoms, 128 k-points) on 16 vCPUs, summing to 99 min.", "phonopy, phonon spectrum and thermal properties from given force constants (12 atoms): 1 s on 4 vCPUs (AMD EPYC).", "phonopy, phonon density of states from given force constants (12 atoms): 2 s on 4 vCPUs (AMD EPYC).", "phonopy, phonon dispersion from given force constants (12 atoms): 1 s on 4 vCPUs (AMD EPYC).", "Together these used 26 vCPU-hours."]}}